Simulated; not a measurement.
{"formula": "Si3N4", "space_group": "P6_3/m", "property": "surface energy and band edges", "of": {"face": "(0 0 0 1)", "termination": "Si3N4, with Si3N4 at 1.45 Å beneath it as cut"}, "method": {"name": "r²SCAN on a slab, with HSE06 for the band edges that are marked so", "program": "dft", "known_error": "In our tests on ten faces, ionisation energies were on average 0.4 eV off in HSE06 and 0.8 in r²SCAN, and up to 1.1 and 1.7 too low (MgO), and seven faces' affinities 0.3 and 0.4 eV off on average, and up to 0.9 and 1.2; the surface energy is untested."}, "notes": ["The band edges are the crystal's own, and leave out the face's states in the gap.", "The cut breaks 12.0 Si–N (1.74 Å) bonds per nm², for the two new faces together.", "The slab is bare and stoichiometric. A learned potential (PET-OMat) chose its cut and starting positions, from which r²SCAN relaxed it, with its middle held. A reconstruction may have been missed.", "The remaining notes are on the crystal's structure and ground state.", "The gap in r²SCAN is typically 20 to 30% too narrow, by our tests."], "values": {"surface_energy_J_per_m2": 3.01, "ionisation_energy_eV": 6.14, "electron_affinity_eV": 1.15, "ionisation_energy_hse06_eV": 6.72, "electron_affinity_hse06_eV": 0.94, "gap_at_face_eV": 2.8, "empty_surface_states_below_conduction_bottom_eV": 2.19, "tensile_surface_stress_averaged_over_directions_N_per_m": 0.2, "outer_atoms_move_out_from_slab_middle_A": {"Si": -0.21, "N": {"least": 0.04, "greatest": 0.25}}}, "measured": ["Measured on Si3N4 (amorphous): electron affinity 2.1 eV.", "Measured on Si3N4 (amorphous): electron affinity 2 eV.", "Measured on Si3N4 (phase not stated): mean surface energy 1.8 J/m² (clean powder).", "Measured on Si3N4 (phase not stated): mean surface energy 1.8 J/m² (clean powder surface)."], "structure": {"cell": {"a": 7.606, "c": 2.906}, "sites": [["Si", "6h", 0.1754, 0.406, 0.25], ["N", "2c", "1/3", "2/3", 0.25], ["N", "6h", 0.3303, 0.2991, 0.25]], "relaxed_in": "r²SCAN", "starting_structure": "a measured one from the Crystallography Open Database", "slab": {"atoms": 84, "thickness_A": 17.4, "surface_cell": {"a": 7.61, "b": 7.61, "gamma": 120.0}}}, "ground_state": {"method": "r²SCAN", "program": "dft", "energy_above_hull_meV_per_atom": 0, "magnetic_order": "none"}, "run_times": {"this_property": ["The learned potential PET-OMat, first guess at the structure, which DFT may not use (14 atoms): 10 s on 4 vCPUs (Intel Xeon).", "The learned potential PET-OMat, screening and relaxations of candidate slabs, 3 runs (at most 128 atoms): from 67 s (1 face) to 6.0 min (12 faces) on 16 vCPUs, summing to 9.5 min.", "r²SCAN relaxation in a fixed cell, 6 runs (cell with vacuum): from 19 s (56 atoms, 9 k-points, 4 steps) to 7.0 min (84 atoms, 16 k-points, 5 steps) on 16 vCPUs, summing to 14 min.", "r²SCAN single point, 11 runs: from 5 s (28 atoms, 150 k-points) to 3.7 min (84 atoms, 100 k-points, cell with vacuum) on 16 vCPUs, summing to 8.8 min.", "r²SCAN single point, 5 runs: from 3 s (14 atoms, 81 k-points) to 17 s (56 atoms, 4 k-points, cell with vacuum) on 4 vCPUs (Intel Xeon), summing to 56 s.", "r²SCAN single point with band energies, 3 runs (cell with vacuum): from 22 s (84 atoms, 9 k-points, bands at 8 k-points) to 2.4 min (70 atoms, 14 k-points, bands at 27 k-points) on 16 vCPUs (AMD EPYC), summing to 5.0 min.", "r²SCAN single point with band energies (14 atoms, 63 k-points, bands at 1 k-point): 4 s on 4 vCPUs (Intel Xeon).", "HSE06 single point with band energies (14 atoms, 63 k-points, bands at 3 k-points): 34 s on 16 vCPUs (AMD EPYC).", "HSE06 single point, 3 runs (cell with vacuum): from 1.7 min (42 atoms, 5 k-points) to 8.9 min (56 atoms, 9 k-points) on 16 vCPUs, summing to 13 min.", "Together these used 14 vCPU-hours.", "These runs were for 3 cuts of its faces together."]}}